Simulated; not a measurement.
{"formula": "SrCaCu2Zn2", "space_group": "P-3m1", "property": "orbital make-up of the electronic states", "method": {"name": "r²SCAN, with Löwdin's projections of the states", "program": "our DFT code", "known_error": "In our tests on 61 crystals, our DFT code and VASP agreed within 0.05 eV on a centre and 1 point on a share nine times in ten, but another choice of orbitals often changes a share by 10 to 60% of itself, and typically moves a centre by 0.1 eV, or by 0.3 for an early metal's d and 0.7 for a metal's p."}, "notes": ["Our DFT code projects the states on free atoms' orbitals, made orthogonal by Löwdin's method, and our own script averages over energy, so counts and shares are approximate.", "A shell's centre is the mean energy of the middle 80% of its filled states, over all its element's atoms, and its marks are the means around their 10% and 90% points. Its count includes its share of the bonds, so a formally empty shell has one too.", "In our tests against measurement (in arXiv:1505.05245 and arXiv:2007.11150), r²SCAN put the d states of Zn and Cd 1.6 to 3.2 eV too high.", "Energies are from the Fermi level, and states are counted down to −12 eV, or −17 for Zn 3d. A shell may have gaps between its marks, so its centre is a mean and needn't be a level. Weight in a distant band can pull a mark far out, and the centre too.", "Densities of states are of both spins, and are converged to about 5%, except beside narrow peaks and in dips. Those at the Fermi level are averaged over about 0.1 eV, so beside a steep edge they take in its tail.", "The empty d shells of Sr and Ca are projected on for the shares, and not for the counts.", "The d shells of Sr and Ca are wide enough to take in part of the neighbours' states, so their weight at the Fermi level can be too high."], "caution": "Some of these results are doubtful; see the notes after them.", "structure": {"cell": {"a": 4.311, "c": 8.196}, "sites": [["Sr", "1a", 0, 0, 0], ["Ca", "1b", 0, 0, 0.5], ["Cu", "2d", "1/3", "2/3", 0.2727], ["Zn", "2d", "1/3", "2/3", 0.7281]], "relaxed_in": "r²SCAN", "starting_structure": "a calculated one from the Alexandria database"}, "values": {"filled_shells": {"Cu 3d": {"electrons_per_atom": 9.9, "centre_eV": -3.01, "lower_mark_eV": -3.4, "upper_mark_eV": -2.7}, "Zn 3d": {"electrons_per_atom": 10.0, "centre_eV": -7.45, "lower_mark_eV": -7.5, "upper_mark_eV": -7.4}}, "states_at_the_fermi_level_per_eV_per_atom": 0.51, "mean_states_per_eV_per_atom_in_ranges_from_the_fermi_level": {"−1.5 to 0 eV": 0.37, "−0.3 to 0 eV": 0.45, "0 to 0.3 eV": 0.6, "0 to 1.5 eV": 0.61}, "shares_at_the_fermi_level_percent": {"Sr 4d": 21, "Ca 3d": 15, "Cu 3d": 4, "the rest": 60}, "states_at_the_fermi_level_per_eV_per_atom_of_its_element": {"Sr 4d": 0.64, "Ca 3d": 0.45, "Cu 3d": 0.059, "Zn 3d": 0.006}}, "ground_state": {"method": "r²SCAN", "program": "our DFT code", "energy_above_hull_meV_per_atom": 35, "magnetic_order": "none"}, "repeats": [{"of": "the analysis of the shells", "report": ["Our own script projected VASP's r²SCAN states of our DFT code's structure on free atoms' orbitals, made orthogonal by Löwdin's method, so counts and shares are approximate.", "Filled states per atom, of the shells that this analysis covers, with their centre, and in brackets their mean energies around the 10% and the 90% mark: Cu 3d, 9.9 electrons at −3.02 eV (−3.38 to −2.73); Zn 3d, 10.0 electrons at −7.45 eV (−7.54 to −7.41).", "Energies are from the Fermi level, and states are counted down to −12 eV, or −17 for Zn 3d. A shell may have gaps between its marks, and a little weight in a distant band can pull either one far out."]}, {"of": "the analysis of the Fermi level", "report": ["Our own script projected VASP's r²SCAN states of our DFT code's structure on free atoms' orbitals, made orthogonal by Löwdin's method, so counts and shares are approximate.", "States at the Fermi level, per eV and per atom of each element: Sr 4d 0.652, Ca 3d 0.455, Cu 3d 0.059 and Zn 3d 0.005. So the states there are 21% Sr 4d, 15% Ca 3d, 4% Cu 3d and 60% in other orbitals. The d shells of Sr and Ca are wide enough to take in part of their neighbours' states, so their shares can be too high.", "All the states, of both spins, per eV and atom: 0.509 at the Fermi level. Below it they average 0.449 over 0.3 eV and 0.370 over 1.5 eV, and above it 0.600 and 0.609.", "Within 1.5 eV of the Fermi level, and averaged over about 0.1 eV, that density is highest (0.69) at +0.40 eV. It is lowest (0.27) at −1.05 eV."]}], "notes_on_the_results": {"notes": ["Within 1.5 eV of the Fermi level the density of states, per eV and atom and averaged over about 0.1 eV, is highest (0.69) at +0.40 eV. Within 1.5 eV of the Fermi level it is lowest (0.27) at −1.05 eV.", "The rest of the states lies in shells that aren't named, such as most elements' outer s, or in no orbital, as between the atoms. At the Fermi level it is so large that the named shells are a poor description. Most metals' empty p shells aren't projected on, so their neighbours' counts and shares take in part of that weight."]}, "run_times": {"this_property": ["Our DFT code, r²SCAN single point with density of states, 2 runs (6 atoms, 500 k-points, 2,592-point k-mesh for the density of states): 13 to 14 s each on 16 vCPUs (AMD EPYC).", "Of these, the runs added for the analysis of the shells (methods run: r²SCAN) used 3.5 vCPU-minutes.", "Of these, the runs added for the analysis of the Fermi level (methods run: r²SCAN) used 3.7 vCPU-minutes.", "A calculation may also rest on runs that weren't added for it."]}}